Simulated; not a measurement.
{"material": "amorphous Zr₆₂Si₃₈", "nominal_atomic_percent": {"Si": 38.0, "Zr": 62.0}, "how_its_cells_were_made": "The learned potential PET-MAD-S 1.6 cooled 6 melts of about 100 atoms (starting temperature 2500 to 2800 K) at 28 to 31 K/ps, with its pressure corrected to DFT's, to 45% of their starting temperature, and then to 300 K in a few ps. VASP, in r²SCAN at one k-point, without spin, then relaxed each glass's atoms and volume at 0 K. So fast a quench leaves more disorder than a real glass has, and the composition may really crystallise or unmix.", "cell": "Number 4 of 6. One cell's values scatter about the glass's.", "atoms_in_the_cell": {"Si": 38, "Zr": 62}, "structure": {"method": "A learned potential's quench, relaxed in r²SCAN by VASP.", "cubic_cell_side_angstrom": 12.544, "positions_angstrom": {"Si": [[1.92, 4.54, 5.66], [2.79, 0.4, 2.77], [5.53, 7.34, 7.37], [5.28, 3.19, 7.15], [6.19, 0.81, 4.02], [11.83, 0.78, 4.16], [9.64, 6.52, 7.3], [9.03, 1.12, 10.35], [0.4, 10.4, 8.43], [2.85, 0.64, 7.18], [2.02, 6.15, 9.3], [2.71, 9.37, 5.14], [0.91, 9.66, 3.57], [7.09, 4.86, 10.53], [5.92, 6.94, 11.36], [10.17, 4.37, 0.26], [11.7, 9.98, 12.18], [0.77, 6.37, 12.13], [3.37, 4.4, 3.61], [7.9, 10.92, 1.02], [3.69, 7.62, 1.85], [0.59, 3.09, 0.75], [9.77, 12.04, 2.57], [9.04, 10.85, 5.93], [7.01, 3.85, 1.86], [7.76, 10.0, 9.23], [4.31, 10.53, 12.07], [7.66, 7.65, 2.91], [5.83, 11.45, 8.68], [11.85, 7.84, 3.51], [0.23, 12.51, 11.7], [2.8, 8.39, 9.26], [11.18, 3.33, 4.09], [5.45, 1.54, 12.19], [7.84, 2.26, 7.0], [0.06, 3.11, 9.03], [10.37, 7.17, 9.52], [3.92, 2.78, 10.5]], "Zr": [[4.66, 5.48, 9.33], [7.46, 10.68, 3.72], [11.43, 12.07, 6.82], [2.05, 6.86, 3.87], [1.68, 4.13, 10.98], [11.98, 5.69, 5.15], [10.73, 6.94, 12.17], [5.32, 12.01, 1.62], [1.23, 2.69, 3.27], [3.04, 10.22, 2.05], [0.15, 11.89, 1.81], [6.97, 11.92, 11.23], [4.42, 11.44, 4.61], [6.67, 9.78, 6.76], [2.55, 1.26, 0.11], [2.54, 7.1, 6.88], [0.79, 8.42, 1.16], [9.13, 1.03, 4.92], [9.68, 4.59, 9.97], [10.96, 11.58, 9.87], [6.76, 3.42, 4.69], [10.71, 2.06, 1.82], [9.1, 9.33, 11.37], [9.89, 9.12, 1.8], [6.48, 2.24, 9.52], [0.17, 8.18, 10.09], [9.17, 4.99, 3.02], [8.4, 12.31, 8.07], [5.72, 0.57, 6.68], [4.6, 5.34, 5.79], [7.96, 6.15, 0.38], [5.23, 9.17, 9.91], [9.55, 8.19, 4.95], [2.68, 3.37, 8.05], [1.44, 11.95, 5.04], [3.99, 0.09, 10.06], [0.22, 2.45, 6.28], [5.54, 5.86, 2.7], [5.12, 4.4, 12.35], [9.99, 12.26, 12.49], [11.07, 10.55, 4.27], [9.59, 4.13, 6.07], [3.18, 10.5, 7.59], [5.12, 8.38, 4.34], [10.35, 2.02, 8.16], [7.72, 1.09, 1.9], [10.14, 9.3, 7.9], [12.18, 5.55, 8.05], [1.02, 0.58, 9.12], [11.46, 2.24, 11.32], [7.27, 4.81, 7.8], [4.66, 2.48, 2.25], [3.65, 2.16, 5.15], [8.08, 2.83, 12.16], [7.68, 7.31, 9.23], [0.22, 8.76, 6.14], [2.44, 5.11, 1.23], [3.24, 7.46, 11.75], [7.44, 6.5, 5.49], [1.84, 10.48, 10.97], [6.11, 8.85, 0.88], [12.03, 5.41, 2.0]]}}, "density": {"method": "The volume that VASP's r²SCAN gave after the learned potential's quench.", "known_error": "Against 31 measured amorphous metals it was 3% high on average, and its root-mean-square error in a change was 9%.", "g_per_cm3": 5.66}, "resistivity": {"method": "Calculated by the Kubo–Greenwood formula, in r²SCAN without spin, by our plane-wave PAW DFT code, at 500 eV on a shifted 3×3×3 mesh. The formula's delta function is broadened to a half-width of 0.1 eV at 1/e of its height. The conductivity is averaged over the axes. The structure is VASP's relaxed one, with no thermal motion, so the temperature enters only by the Fermi function. Spin–orbit coupling, localisation beyond the cell, and a real sample's impurities, voids and surfaces are left out.", "known_error": "It narrowly missed our bar on 93 measured amorphous metals with under 40% of Mn, Fe and Co. It was about 10% low on average, and the root-mean-square error of the logarithm was 26% (32% among films), against 53% for one constant. By a split made afterwards, the 71 that are based on transition metals give 21% against 28%, with 83% of clearly different pairs in the right order, where our bar is 85%. All ten that measure over 300 µΩ cm came out at 0.4 to 0.7 of that. Only one of the 93 held nitrogen, and none was a boride or phosphide of an early transition metal.", "at_300_k_microohm_cm": 205.0, "at_other_broadenings_microohm_cm": {"0.05 eV": 211.0, "0.2 eV": 204.0, "0.4 eV": 204.0}, "notes_on_the_results": {"cautions": ["The ten checked alloys that were calculated at over 200 µΩ cm came out at 0.5 to 1.4 of their measured values, and mostly too low."]}}, "density_of_states": {"method": "Our sums over the same levels, in r²SCAN without spin, by our plane-wave PAW DFT code, each broadened by exp(−x²/s²) with s = 0.15 eV, and counting both spins.", "known_error": "It wasn't checked against measurements. A measured Sommerfeld coefficient is larger than the bare one, by the electrons' coupling to vibrations and spins.", "at_the_fermi_level_per_ev_and_atom": 0.7}, "run_times": ["r²SCAN ground state and Kubo–Greenwood sums in our DFT code (100 atoms): 185 s on 16 vCPUs (AMD EPYC)."]}